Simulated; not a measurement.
{"formula": "C26H22Ag2F14O4S2", "space_group": "P-1", "property": "refractive index and optical absorption", "method": {"name": "r²SCAN+rVV10 by independent particles, moved to HSE06's gap, without excitons, local fields, phonons or spin–orbit coupling", "program": "dft", "known_error": "In our tests on 54 crystals with direct gaps over 1.2 eV, it missed the refractive index measured below the gap by 3% on average, while Abbe numbers were about a quarter too high, and absorption near the edge was often only half the measured."}, "notes": ["Local fields would lower the index and the absorption most for light polarised perpendicular to its layers. In our tests on four layered semiconductors, that index less the one within the layers was 0.2 to 0.6 too high, so a large birefringence may be half the real one, and a small one many times too small or of the wrong sign.", "Coordinates of k are in the reciprocal axes of the conventional cell.", "The remaining notes are on the crystal's structure and ground state.", "r²SCAN+rVV10 puts Cu's and Ag's filled d levels too high, so such a compound's gap is typically 0.6 to 1.1 eV too narrow, and can close."], "values": {"refractive_index_at_long_wavelengths": 1.67, "electronic_permittivity": 2.79, "refractive_index_at_589_nm": 1.7, "refractive_index_at_589_nm_by_polarisation": {"at 32° from b": 1.58, "at 41° from a": 1.75, "at 15° from c": 1.77}, "birefringence_at_long_wavelengths": 0.165, "birefringence_at_589_nm": 0.189, "abbe_number": 30, "onset_of_direct_absorption_at_1_per_μm_eV": 4.34, "onset_above_band_gap_eV": 0.04, "onset_of_direct_absorption_at_10_per_μm_eV": 4.63, "direct_absorption_at_589_nm_per_μm": 0, "efficiency_of_an_ideal_solar_cell_0.5_μm_thick_by_direct_absorption_percent": 0.0}, "structure": {"cell": {"a": 4.825, "b": 11.876, "c": 13.113, "alpha": 96.92, "beta": 88.45, "gamma": 97.9}, "sites": [["Ag", "2i", 0.254, 0.0495, 0.4478], ["H", "2i", 0.0017, 0.6746, 0.5715], ["H", "2i", 0.0491, 0.314, 0.0795], ["H", "2i", 0.1, 0.2866, 0.2609], ["H", "2i", 0.1542, 0.7324, 0.4616], ["H", "2i", 0.2008, 0.4891, 0.5414], ["H", "2i", 0.3375, 0.7998, 0.0237], ["H", "2i", 0.3057, 0.5305, 0.4205], ["H", "2i", 0.3233, 0.0599, 0.0561], ["H", "2i", 0.3823, 0.2998, 0.4908], ["H", "2i", 0.3688, 0.0328, 0.2382], ["H", "2i", 0.4939, 0.6576, 0.6291], ["C", "2i", 0.0728, 0.7619, 0.7832], ["C", "2i", 0.1009, 0.747, 0.8857], ["C", "2i", 0.1298, 0.153, 0.6732], ["C", "2i", 0.2235, 0.2266, 0.7759], ["C", "2i", 0.1916, 0.7201, 0.5411], ["C", "2i", 0.3172, 0.8113, 0.9438], ["C", "2i", 0.266, 0.8406, 0.7387], ["C", "2i", 0.3648, 0.3485, 0.7605], ["C", "2i", 0.3888, 0.4363, 0.8585], ["C", "2i", 0.375, 0.5324, 0.4997], ["C", "2i", 0.4395, 0.6562, 0.5482], ["C", "2i", 0.5067, 0.8904, 0.8992], ["C", "2i", 0.4827, 0.9055, 0.7965], ["O", "2i", 0.1098, 0.9009, 0.327], ["O", "2i", 0.3137, 0.1561, 0.6043], ["S", "2i", 0.2372, 0.8643, 0.608], ["F", "2i", 0.005, 0.2373, 0.8415], ["F", "2i", 0.1398, 0.4628, 0.8911], ["F", "2i", 0.2127, 0.391, 0.6921], ["F", "2i", 0.4081, 0.173, 0.8218], ["F", "2i", 0.3745, 0.6552, 0.2774], ["F", "2i", 0.5094, 0.3943, 0.9336], ["F", "2i", 0.5482, 0.5322, 0.8371]], "relaxed_in": "r²SCAN+rVV10", "starting_structure": "a measured one from the Crystallography Open Database"}, "ground_state": {"method": "r²SCAN+rVV10", "program": "dft", "energy_above_hull_meV_per_atom": 276, "magnetic_order": "none"}, "notes_on_the_results": {"notes": ["Every transition is moved up by 0.93 eV, which makes the least direct gap 4.33 eV, as in HSE06. The band gap in HSE06 is 4.30 eV, and without phonons nothing is absorbed between the two.", "The transition across r²SCAN+rVV10's least direct gap, at the zone-boundary point k = (0, 0.5, 0), is weak: its Kane energy 2|p|²/m is 0.11 eV, as a mean over polarisations. The first transition at that point whose mean Kane energy is 1 eV or more lies 1.01 eV higher.", "Some polarisation reaches 1 per μm at 4.33 eV, and each has done so by 4.66 eV. But they don't all reach it at once until 4.83 eV.", "Up to 11 eV, the mean ε₂, smoothed by 0.1 eV, has peaks of 0.85 at 4.7 eV, 2.6 at 6.4 eV and 1.4 at 8.0 eV.", "The onsets share the error of HSE06's gap. In our tests on crystals other than halides to which it gave 4 to 6 eV, HSE06 missed 14 measured band gaps by 0.4 eV on average, nearly always too narrow, and 28 edges of absorption by as much, either way.", "The remaining notes are on the crystal's structure and ground state.", "Its volume ends 6% smaller than in the measured structure from which it began. The calculation leaves out thermal and zero-point expansion."]}, "run_times": {"this_property": ["HSE06 single point with band energies (70 atoms, 8 k-points, bands at 6 k-points): 42 s on 32 vCPUs (AMD EPYC).", "r²SCAN+rVV10 single point with independent-particle optics (70 atoms, 24 k-points, 324 bands, k·p interpolation between the k-points): 65 s on 16 vCPUs (AMD EPYC).", "r²SCAN+rVV10 single point with independent-particle optics (70 atoms, 24 k-points, 1 k-point for the optics, 100 empty bands): 46 s on 16 vCPUs (AMD EPYC).", "Together these used 52 vCPU-minutes."]}}